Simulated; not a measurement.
{"formula": "Nd2Fe17N3", "space_group": "R-3m", "property": "orbital make-up of the electronic states", "method": {"name": "r²SCAN, with Löwdin's projections of the states", "program": "our DFT code", "known_error": "In our tests on 61 crystals, our DFT code and VASP agreed within 0.05 eV on a centre and 1 point on a share nine times in ten, but another choice of orbitals often changes a share by 10 to 60% of itself, and typically moves a centre by 0.1 eV, or by 0.3 for an early metal's d and 0.7 for a metal's p."}, "notes": ["Our DFT code projects the states on free atoms' orbitals, made orthogonal by Löwdin's method, and our own script averages over energy, so counts and shares are approximate.", "A shell's centre is the mean energy of the middle 80% of its filled states, over all its element's atoms, and its marks are the means around their 10% and 90% points. Its count includes its share of the bonds, so a formally empty shell has one too.", "What a shell has below the lowest energy that is counted, as in the 2s bands of N, O and F, is left out, so its count can be short.", "Energies are from the Fermi level, and states are counted down to −12 eV. A shell may have gaps between its marks, so its centre is a mean and needn't be a level. Weight in a distant band can pull a mark far out, and the centre too.", "Densities of states are of both spins, and are converged to about 5%, except beside narrow peaks and in dips. Those at the Fermi level are averaged over about 0.1 eV, so beside a steep edge they take in its tail.", "The rest of the states lies in shells that aren't named, such as most elements' outer s, or in no orbital, as between the atoms. Most metals' empty p shells aren't projected on, so their neighbours' counts and shares take in part of that weight.", "The d shell of Nd is wide enough to take in part of the neighbours' states, so its weight in the filled states and at the Fermi level can be too high.", "The remaining notes are on the crystal's structure and ground state.", "Nd is calculated as trivalent, with its 4f electrons held in the core, so their moment and levels are left out. Its PAW file is pslibrary's, regenerated with an added f projector that was set by agreement with VASP.", "r²SCAN can give a metal moments that are too large, or that the real one lacks, and can choose the wrong order.", "r²SCAN puts the magnetic metals Cr, Fe and Co too low in energy beside many of their compounds, so this crystal's energy above the hull may be too high."], "values": {"filled_shells": {"Nd 5d": {"electrons_per_atom": 2.3, "centre_eV": -2.69, "lower_mark_eV": -6.3, "upper_mark_eV": -0.7}, "Fe 3d": {"electrons_per_atom": 6.7, "centre_eV": -2.66, "lower_mark_eV": -4.7, "upper_mark_eV": -0.9}, "N 2p": {"electrons_per_atom": 4.2, "centre_eV": -5.29, "lower_mark_eV": -6.9, "upper_mark_eV": -1.7}}, "states_at_the_fermi_level_per_eV_per_atom": 0.36, "mean_states_per_eV_per_atom_in_ranges_from_the_fermi_level": {"−1.5 to 0 eV": 1.01, "−0.3 to 0 eV": 0.42, "0 to 0.3 eV": 0.4, "0 to 1.5 eV": 0.63}, "shares_at_the_fermi_level_percent": {"Fe 3d": 65, "N 2p": 9, "Nd 5d": 6, "the rest": 20}, "states_at_the_fermi_level_per_eV_per_atom_of_its_element": {"Nd 5d": 0.25, "Fe 3d": 0.31, "N 2p": 0.23}}, "structure": {"cell": {"a": 8.801, "c": 12.59}, "sites": [["Nd", "6c", 0, 0, 0.3427], ["Fe", "6c", 0, 0, 0.0948], ["Fe", "9d", 0.5, 0, 0.5], ["Fe", "18f", 0.283, 0, 0], ["Fe", "18h", 0.1611, 0.8389, 0.1797], ["N", "9e", 0.5, 0, 0]], "relaxed_in": "r²SCAN", "starting_structure": "a calculated one from the Materials Project"}, "ground_state": {"method": "r²SCAN", "program": "our DFT code", "energy_above_hull_meV_per_atom": 92, "magnetic_order_without_4f_moments": "ferromagnetic"}, "notes_on_the_results": {"notes": ["Within 1.5 eV of the Fermi level the density of states, per eV and atom and averaged over about 0.1 eV, is highest (1.66) at −1.25 eV. Within 1.5 eV of the Fermi level it is lowest (0.36) at −0.05 eV."]}, "run_times": {"this_property": ["Our DFT code, r²SCAN single point with density of states (22 atoms, 6×6×6 k-mesh, 10×10×10 k-mesh for the density of states, spin-polarised): 1.9 min on 16 vCPUs (AMD EPYC)."]}}